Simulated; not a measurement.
{"formula": "MgGeSiO5", "space_group": "C2/c", "property": "relaxed structure and formation energy", "method": {"name": "r²SCAN", "program": "dft", "known_error": "On oxides and halides in our tests, it missed measured formation enthalpies by 0.07 eV per atom and volumes by 1% on average. Its competing phases and elements may have used any of our builds. Put on one zero, their energies agreed within 0.13 meV per atom in nine of ten, but about one magnetic run in fifty ended in another state."}, "notes": ["A learned potential took the relaxation's first steps, and DFT finished it. No distortion of lower symmetry was looked for, except any that an order of spins or orbitals brings, so the crystal may be unstable against one.", "The hull is built from a list of measured and predicted phases of these elements, in the same method. Most of those were relaxed by a learned potential and then loosely by DFT, which in a few left the potential's cell as it was.", "A label such as O1 counts that element's sites, in the structure's order.", "The formation energy is relative to hcp Mg, diamond Ge, diamond Si and O₂ molecules.", "Our list of phases has no other structure of this formula, so none was compared.", "The gap in r²SCAN is typically 20 to 30% too narrow, by our tests."], "structure": {"cell": {"a": 6.993, "b": 8.044, "c": 6.833, "beta": 117.78}, "sites": [["Mg", "4e", 0, 0.3115, 0.25], ["Ge", "4a", 0, 0, 0], ["Si", "4e", 0, 0.65, 0.25], ["O", "4e", 0, 0.0703, 0.25], ["O", "8f", 0.0257, 0.2366, 0.5658], ["O", "8f", 0.1942, 0.4872, 0.8606]], "relaxed_in": "r²SCAN", "before_relaxation": {"source": "a calculated one from the Alexandria database", "space_group": "C2/c", "cell": {"a": 7.084, "b": 8.146, "c": 6.903, "beta": 117.74}, "sites": [["Mg", "4e", 0, 0.3124, 0.25], ["Ge", "4a", 0, 0, 0], ["Si", "4e", 0, 0.6503, 0.25], ["O", "4e", 0, 0.072, 0.25], ["O", "8f", 0.0256, 0.2369, 0.5657], ["O", "8f", 0.1932, 0.4872, 0.8598]]}}, "values": {"formation_energy_eV_per_atom": -2.556, "energy_above_hull_meV_per_atom": 47, "cohesive_energy_eV_per_atom": 5.61, "band_gap_eV": 4.43, "gap_is_direct": false, "least_direct_gap_eV": 4.81, "density_g_per_cm3": 4.0, "volume_Å3_per_atom": 10.63, "magnetic_order": "none", "dimensions_of_bonding": 3, "is_polar": false, "nearest_neighbours_Å": {"Si–O": 1.63, "Ge–O": 1.8, "Mg–O": 1.94}, "neighbours": {"Mg": "5 O (1 at 1.94, 2 at 2.02 and 2 at 2.17 Å)", "Ge": "6 O (2 at 1.80, 2 at 1.90 and 2 at 1.94 Å) [GeO₆ octahedron, angles 83 to 97°]", "Si": "4 O (2 at 1.63 and 2 at 1.64 Å) [SiO₄ tetrahedron, angles 95 to 113°]", "O1": "2 Ge at 1.80 Å and 1 Mg at 1.94 Å", "O2": "1 Si at 1.63 Å, 1 Ge at 1.94 Å and 1 Mg at 2.17 Å", "O3": "1 Si at 1.64 Å, 1 Ge at 1.90 Å and 1 Mg at 2.02 Å"}, "shortest_distances_of_other_pairs_Å": {"Mg–Si": 2.72, "Mg–Ge": 3.03, "Ge–Si": 3.29, "Ge–Ge": 3.42, "Mg–Mg": 3.71, "Si–Si": 3.92}, "lowest_mixture_of_other_formulas": [{"formula": "MgGeO3", "space_group": "C2/c", "share_of_atoms": 0.625, "formation_energy_eV_per_atom": -2.351, "structure_is_from": "the Materials Project"}, {"formula": "SiO2", "space_group": "P3_221", "share_of_atoms": 0.375, "formation_energy_eV_per_atom": -3.021, "structure_is_from": "the Materials Project"}], "energy_above_that_mixture_meV_per_atom": 47}, "notes_on_the_results": {"notes": ["Through its 5 O, Mg shares edges with 2 Ge and 1 Si, and corners with 2 Ge and 2 Si. Through its 6 O, Ge shares edges with 2 Mg, and corners with 2 Mg, 2 Ge (Ge–O–Ge 143°) and 4 Si. Through its 4 O, Si shares an edge with 1 Mg, and corners with 2 Mg and 4 Ge.", "No moments survive from a start with parallel spins.", "The band gap is indirect, from the zone-boundary point k = (0.5, 0.5, 0) to Γ. The least direct gap lies at Γ. Here k is in the reciprocal axes of the conventional cell."]}, "run_times": {"relaxation_and_ground_state": ["The learned potential PET-MAD, first guess at the structure, which DFT may not use (16 atoms): 12 s on 4 vCPUs (Intel Xeon).", "r²SCAN single point (16 atoms, 63 k-points, spin-polarised): 12 s on 4 vCPUs (AMD EPYC).", "r²SCAN single point (16 atoms, 256 k-points): 7 s on 16 vCPUs (AMD EPYC).", "r²SCAN relaxation (16 atoms, 63 k-points, 5 steps): 7 s on 16 vCPUs (AMD EPYC).", "r²SCAN single point with band energies (16 atoms, 63 k-points, bands at 106 k-points): 8 s on 16 vCPUs (AMD EPYC).", "r²SCAN single point with band energies (16 atoms, 63 k-points, bands at 13 k-points): 8 s on 4 vCPUs (AMD EPYC).", "Together these used 8.0 vCPU-minutes."]}}